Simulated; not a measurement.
{"formula": "HfZr2NbZn8", "space_group": "R3m", "property": "Bader charges", "method": {"name": "r²SCAN, with Bader's analysis of the density", "program": "our DFT code", "known_error": "In our tests on over 100 crystals, our DFT code's and VASP's mean charges of an element differed by 0.01 e in the median, and by about 0.3 e at most, in perchlorates, where our DFT code's match a calculation with all the electrons."}, "notes": ["Sites are numbered by element in the order of the structure's list, and are given only where an element's atoms differ by 0.05 e or more.", "A Bader charge is not an oxidation state: in a salt it's usually smaller, and in an alloy it also counts how the atoms share the space.", "Our own script averages the atoms' charges, and gives any maximum of the density on a bond between two like atoms of a non-metal or metalloid to those atoms.", "Electrons between the atoms, as in an electride, count as an atom's unless the density has a maximum there.", "The values leave out spin–orbit coupling.", "The remaining notes are on the crystal's structure and ground state.", "r²SCAN can give a metal moments that are too large, or that the real one lacks, and can choose the wrong order."], "values": {"mean_charges_e": {"Hf": 1.24, "Zr": 1.12, "Nb": 0.49, "Zn": -0.5}, "charges_of_unlike_sites_e": {"Zn1": -0.34, "Zn2": -0.59, "Zn3": -0.49, "Zn4": -0.52}, "mean_basin_volumes_Å3": {"Hf": 15.9, "Zr": 16.6, "Nb": 18.4, "Zn": 15.5}}, "structure": {"cell": {"a": 5.147, "c": 25.072}, "sites": [["Hf", "3a", 0, 0, 0], ["Zr", "3a", 0, 0, 0.1257], ["Zr", "3a", 0, 0, 0.5024], ["Nb", "3a", 0, 0, 0.6242], ["Zn", "3a", 0, 0, 0.313], ["Zn", "3a", 0, 0, 0.8131], ["Zn", "9b", 0.1659, 0.8341, 0.8985], ["Zn", "9b", 0.1682, 0.8318, 0.3945]], "relaxed_in": "r²SCAN", "starting_structure": "a calculated one, made by putting other elements into a structure from the Materials Project or the Crystallography Open Database and relaxing it with the learned potential PET-OMat"}, "ground_state": {"method": "r²SCAN", "program": "our DFT code", "energy_above_hull_meV_per_atom": 13, "magnetic_order": "antiferromagnetic"}, "run_times": {"this_property": ["Our DFT code, r²SCAN single point with Bader charges (24 atoms, 256 k-points, spin-polarised): 3.0 min on 16 vCPUs (AMD EPYC)."]}}